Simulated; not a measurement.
{"step": "CH2C(CH)N* + O* → CHC(CH)N* + OH*", "face": "Mo(111)", "about": "Part of a network of reactions for the thermal atomic layer deposition of Mo on itself. The slab was cut from the crystal at rev-vdW-DF2's lattice (a = 3.149 Å), and is 9.7 Å thick, with its lowest 50% of atoms held. In rev-vdW-DF2 its surface energy is 8% above that of the lowest face that was tried, (110). In rev-vdW-DF2's tests of this slab with Cl, CO and an adatom, a finer k-mesh than the energies' moved an energy of adsorption by up to 0.03 eV (1.5%), a wider cell (where the site was the same) by 0.010 eV (0.6%), and more held layers by 0.06 eV (3.7%), where the percentages are of those energies' mean size.", "method": "Plane-wave PAW DFT in our DFT code. rev-vdW-DF2 made the structures and vibrations, from starts that learned potentials proposed, and r²SCAN+rVV10, optB88-vdW and RPBE are single points on those structures. optB88-vdW is close kin to rev-vdW-DF2, so their agreement shows little, and RPBE has no dispersion, so it binds large fragments too weakly. A star marks what is adsorbed. Each fragment is alone in its cell on a clean face, where a film that grows is crowded and rough. Energies are electronic, with no zero-point energy unless they say so. The slab is Mo84, with its lowest 42 atoms held, in a cell of 1.20 nm² by 25 Å, with a dipole correction. Its k-mesh is 2×2 shifted for structures and 3×3 shifted for energies, which are extrapolated from a Gaussian smearing of 0.2 eV. Each energy had a search for lower electronic states. rev-vdW-DF2's also tested for a magnet, and the other methods have spin only where it found one. Wavenumbers are with the slab held still, so by the reduced mass the stretch of a bond to one of its atoms is too low, by up to about half where that atom is much the lighter. Reactants and products are each at their lowest found, and apart, from runs that aren't among those timed here. Atoms count as bonded within 1.22 times the sum of their covalent radii plus 0.1 Å, and hollows of different stacking aren't told apart.", "search": "The learned potential PET-MAD began 18 scans and 40 guesses with the bonds half made, and refined the lowest, which it also tried at 24 other places. Another learned potential climbed from 32 copies of the lowest tops. DFT tried 3 of the lowest paths, and a lower one may exist. Moves between sites and conformers are taken to be faster than the step. One calculator jumped between all these structures, which is the likely cause of any warning on its trajectory's energy.", "known_errors": ["Against 15 barriers of small molecules on Ru, Rh, Ir and NiAl, derived from measurements (three are those of functionals that match molecular beams, one of them RPBE), the mean absolute error was 0.41 eV (46% of the mean size) in rev-vdW-DF2, 0.50 (55%) in r²SCAN+rVV10, 0.35 (39%) in optB88-vdW and 0.16 (18%) in RPBE. On average rev-vdW-DF2 put the 7 from the gas 0.56 eV (77%) too low, the 5 splittings on the surface 0.29 eV (31%) too low and the 3 recombinations 0.28 eV (22%) too high. In rev-vdW-DF2, 29 differences between them of over 0.2 eV (0.87 on average) were 58% off, and 86% had the right sign. So rev-vdW-DF2 missed our pass mark (0.2 eV and 25%, with differences under 50% off and 85% right in sign). RPBE met it. Trends between faces are barely tested. No measured case had a halogen, a precursor or a large ligand, or was on Mo or a silicide.", "A random 162 steps were searched again on PET-MAD alone, about three times as hard and from another seed. In rev-vdW-DF2 its top was over 0.1 eV lower (about 14% of a typical barrier) in 24, and that much higher in 11. Only 10 of the lower ones were converged saddles that lead to the products, and those were at most 0.5 eV lower.", "As a test of the program alone, VASP made r²SCAN+rVV10 single points on the same structures for 1099 steps of smaller fragments without spin. Its barriers differed from our DFT code's by a mean 0.004 eV (0.6% of their mean size), and by at most 0.03."], "outcome": "The top is a saddle that was converged on DFT's forces, with a negative curvature along its mode. DFT relaxations from its two sides gave the structures before and after it. Those could stop at 0.05 eV/Å, so either may be a shelf and no true minimum.", "top_above_the_reactants_eV": {"rev-vdW-DF2": 1.55, "r²SCAN+rVV10": 1.7, "optB88-vdW": 1.59, "RPBE": 1.32, "range": "0.38 eV, 25% of their mean size (0.15 eV without RPBE)"}, "reaction_energy_eV": {"rev-vdW-DF2": 0.4, "r²SCAN+rVV10": 0.38, "optB88-vdW": 0.43, "RPBE": 0.22, "range": "0.21 eV, 59% of their mean size (0.05 eV without RPBE)", "signs": "agree"}, "rates": {"about": "By transition-state theory, at kT/h over the highest in free energy of the top and the two sides, with no tunnelling, diffusion or count of equivalent paths. Where two fragments meet, a constant is per site, and is to be multiplied by both coverages. The adsorbate's atoms vibrate harmonically on a rigid slab, with imaginary modes and those under 50 cm⁻¹ raised to that, which understates the entropy of what is loosely bound.", "°C": [200, 300, 400], "forward": {"rev-vdW-DF2_zero_point_change_to_the_top_eV": -0.15, "rev-vdW-DF2_prefactor_over_the_top_at_300_°C_per_s": "7.4e+12", "log10_rate_constant_per_s": {"rev-vdW-DF2": [-2.1, 0.5, 2.4], "r²SCAN+rVV10": [-3.7, -0.8, 1.3], "optB88-vdW": [-2.6, 0.2, 2.1], "RPBE": [0.3, 2.5, 4.1], "range": [4.0, 3.3, 2.8], "range_without_RPBE": [1.6, 1.3, 1.1]}}, "backward": {"rev-vdW-DF2_zero_point_change_to_the_top_eV": -0.13, "rev-vdW-DF2_prefactor_over_the_top_at_300_°C_per_s": "4.6e+12", "log10_rate_constant_per_s": {"rev-vdW-DF2": [1.8, 3.7, 5.0], "r²SCAN+rVV10": [0.1, 2.3, 3.8], "optB88-vdW": [1.7, 3.6, 5.0], "RPBE": [2.3, 4.1, 5.4], "range": [2.2, 1.8, 1.6], "range_without_RPBE": [1.7, 1.4, 1.2]}}}, "in_rev-vdW-DF2": {"apart": {"CH2C(CH)N*": "C to 3 Mo; C to 1 Mo; C to 2 Mo; N to 4 Mo", "O*": "O to 4 Mo", "CHC(CH)N*": "C to 3 Mo (×2); C to 2 Mo; N to 4 Mo", "OH*": "O to 2 Mo"}, "along_the_path": {"before": {"eV_against_the_top_on_the_structures_mesh": -1.12, "parting_C4–H6_Å": 1.11, "forming_H6–O8_Å": 3.05, "bonded": "C to 3 Mo; C to 1 Mo; C to 2 Mo; N to 4 Mo; O to 1 Mo"}, "top": {"eV_against_the_top_on_the_structures_mesh": 0.0, "parting_C4–H6_Å": 1.4, "forming_H6–O8_Å": 1.3, "bonded": "C to 3 Mo; C to 1 Mo; C to 2 Mo; N to 4 Mo; O to 1 Mo"}, "after": {"eV_against_the_top_on_the_structures_mesh": -1.08, "parting_C4–H6_Å": 3.39, "forming_H6–O8_Å": 0.97, "bonded": "C to 3 Mo (×2); C to 2 Mo; N to 4 Mo; O to 1 Mo"}}, "at_the_top": {"bonds_to_the_slab_Å": {"C1–Mo(s)": [2.24, 2.35, 2.42], "C3–Mo(s)": [2.34], "C4–Mo(s)": [2.29, 2.39], "N7–Mo(s)": [2.14, 2.15, 2.16, 2.33], "O8–Mo(s)": [1.81]}, "own_bonds_Å": {"C1–H2": 1.1, "C1–C3": 1.47, "C3–C4": 1.46, "C4–H5": 1.11, "C4–H6": 1.4, "C3–N7": 1.41}, "bader_charge_e": -2.74, "bader_charges_e": {"C1": -0.62, "H2": 0.03, "C3": 0.27, "C4": -0.61, "H5": 0.04, "H6": 0.42, "N7": -1.3, "O8": -0.99}, "work_function_eV": {"clean": 4.27, "with_it": 4.48}, "d_band_centre_of_the_bonded_atoms_when_clean_eV": -0.16, "largest_move_of_a_slab_atom_Å": 0.27, "wavenumbers_cm-1": "1583i 155 211 266 276 334 344 367 404 529 556 570 608 678 722 887 964 1008 1082 1162 1219 1312 2879 2984", "structure_Å": "C1 0.00 0.00 1.26; H2 -0.03 -0.54 2.22; C3 -0.73 1.27 1.16; C4 -2.15 1.44 1.44; H5 -2.52 0.74 2.21; H6 -3.25 2.27 1.68; N7 -0.02 2.23 0.41; O8 -4.52 2.54 1.84; Mo(s) 0.44 -1.04 -0.67; Mo(s) 1.89 0.95 0.09; Mo(s) -1.98 -0.38 0.07; Mo(s) -3.04 1.94 -0.73; Mo(s) -0.46 1.46 -1.56; Mo(s) 1.31 3.50 -0.67; Mo(s) -1.31 3.90 0.01; Mo(s) -5.38 2.49 0.24"}}, "run_times": ["a search for a fragment's poses with the learned potential PET-MAD (91 atoms): 657 s on 16 vCPUs (Intel Xeon).", "a search for a step's saddles with the learned potential PET-MAD (92 atoms): 1,578 s on 16 vCPUs (AMD EPYC).", "rev-vdW-DF2 search for a saddle and its ends in our DFT code, with the learned potential PET-MAD choosing the steps, 2 runs (92 atoms): 693 to 706 s each on 16 vCPUs (AMD EPYC, Intel Xeon).", "rev-vdW-DF2 relaxation of a slab in our DFT code (84 atoms): 71 s on 16 vCPUs (Intel Xeon).", "rev-vdW-DF2 single point on a slab in our DFT code, with a search for lower electronic states, 3 runs (84 to 92 atoms): 55 to 929 s each on 16 vCPUs (AMD EPYC, Intel Xeon).", "r²SCAN+rVV10 single point on a slab in our DFT code, with a search for lower electronic states, 2 runs (84 to 92 atoms): 183 to 351 s each on 16 vCPUs (AMD EPYC, Intel Xeon).", "optB88-vdW single point on a slab in our DFT code, with a search for lower electronic states, 2 runs (84 to 92 atoms): 81 to 346 s each on 16 vCPUs (Intel Xeon).", "RPBE single point on a slab in our DFT code, with a search for lower electronic states, 2 runs (84 to 92 atoms): 104 to 168 s each on 16 vCPUs (AMD EPYC, Intel Xeon).", "searches for saddles and their ends with a learned potential, and not DFT (92 atoms): 26 s on one shared H100.", "rev-vdW-DF2 force constants of an adsorbate by finite differences in our DFT code, 2 runs (92 atoms): 515 to 569 s each on 16 vCPUs (AMD EPYC)."]}